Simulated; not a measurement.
{"formula": "TlMgPuCl6", "space_group": "P-31c", "property": "relaxed structure and formation energy", "method": {"name": "r²SCAN+U (U = 1 eV on Pu)", "program": "dft", "known_error": "On 18 oxides and halides of Np and Pu in our tests, each left out of the fit of its elements' energies, it missed measured formation enthalpies by 0.04 eV per atom on average, but, partly against estimated enthalpies, it put some halides 0.05 to 0.27 too low."}, "notes": ["A learned potential took the relaxation's first steps, and DFT finished it. No distortion of lower symmetry was looked for, except any that an order of spins or orbitals brings, so the crystal may be unstable against one.", "The values with spin–orbit coupling rest on a further run, with no atom moved and the spins started along c. All the others leave it out.", "The hull is built from a list of measured and predicted phases of these elements, in the same method. Most of those were relaxed by a learned potential and then loosely by DFT, which in a few left the potential's cell as it was.", "The energies of the metals with a U, and of O₂, F₂ and Cl₂, each have a shift that is fitted to measured formation enthalpies.", "The density takes Pu's mass number as 244.", "The formation energy is relative to hcp Tl, hcp Mg, Pu's fitted energy and Cl₂'s fitted energy.", "Our list of phases has no other structure of this formula, so none was compared.", "The moments on plutonium are the spins alone, without the orbital moment, which opposes the spin and is usually as large or larger. The real moments on plutonium, and their order, may be quite different, or they may vanish. With five 5f electrons plutonium's real moment is about 1 μB at most, and with six it is zero, so a larger spin here doesn't mean a larger real moment.", "Plutonium has no stable isotope, so this crystal is radioactive.", "The formation energy isn't corrected for spin–orbit coupling.", "In our tests on NpO₂ and PuO₂, the gap in r²SCAN+U was 0.9 to 1.4 eV too narrow (against the measured gaps in McCleskey et al., J. Appl. Phys. 113, 013515, 2013).", "With spin–orbit coupling a gap in r²SCAN+U is usually too narrow, so it needn't be nearer the real one than the gap without.", "r²SCAN+U can choose the wrong magnetic order, or give one to a crystal that really has none."], "caution": "Some of these results are doubtful; see the notes after them.", "values": {"formation_energy_eV_per_atom": -2.056, "energy_above_hull_meV_per_atom": 36, "band_gap_eV": 2.0, "gap_is_direct": true, "least_direct_gap_eV": 2.0, "density_g_per_cm3": 4.04, "volume_Å3_per_atom": 31.27, "magnetic_order": "ferromagnetic", "kind_of_order_is_decided_in_this_method": false, "net_moment_μB_per_formula_unit": 5.0, "band_gap_with_spin_orbit_eV": 1.86, "dimensions_of_bonding": 3, "is_polar": false, "nearest_neighbours_Å": {"Mg–Cl": 2.52, "Pu–Cl": 2.74, "Tl–Cl": 3.22}, "neighbours": {"Tl": "6 Cl at 3.22 Å [TlCl₆ octahedron, angles 87 to 93°]", "Mg": "6 Cl at 2.52 Å [MgCl₆ octahedron, angles 86 to 95°]", "Pu": "6 Cl at 2.74 Å [PuCl₆ octahedron, angles 78 to 95°]", "Cl": "1 Mg at 2.52 Å, 1 Pu at 2.74 Å and 1 Tl at 3.22 Å"}, "shortest_distances_of_other_pairs_Å": {"Mg–Pu": 3.98}, "lowest_mixture_of_other_formulas": [{"formula": "Tl2PuCl5", "space_group": "Pnma", "share_of_atoms": 0.444, "formation_energy_eV_per_atom": -1.865, "structure_is_from": "Alexandria"}, {"formula": "MgCl2", "space_group": "R-3m", "share_of_atoms": 0.333, "formation_energy_eV_per_atom": -2.148, "structure_is_from": "the Materials Project"}, {"formula": "PuCl3", "space_group": "P6_3/m", "share_of_atoms": 0.222, "formation_energy_eV_per_atom": -2.461, "structure_is_from": "the Materials Project"}], "energy_above_that_mixture_meV_per_atom": 36}, "structure": {"cell": {"a": 6.893, "c": 13.678}, "sites": [["Tl", "2b", 0, 0, 0], ["Mg", "2c", "1/3", "2/3", 0.25], ["Pu", "2d", "2/3", "1/3", 0.25], ["Cl", "12i", 0.024, 0.3819, 0.1431]], "relaxed_in": "r²SCAN+U (U = 1 eV on Pu)", "before_relaxation": {"source": "a calculated one from the Alexandria database", "space_group": "P-31c", "cell": {"a": 6.935, "c": 13.886}, "sites": [["Tl", "2b", 0, 0, 0], ["Mg", "2c", "1/3", "2/3", 0.25], ["Pu", "2d", "2/3", "1/3", 0.25], ["Cl", "12i", 0.0214, 0.3819, 0.1449]]}}, "notes_on_the_results": {"notes": ["The lowest orders that were compared lie within 1 meV per magnetic atom of each other, so in this method the crystal would order only below about 10 K, if at all, unless other pairs of spins couple more strongly.", "Through its 6 Cl, Tl shares corners with 6 Mg and 6 Pu. Through its 6 Cl, Mg shares edges with 3 Pu, and corners with 6 Tl. Through its 6 Cl, Pu shares edges with 3 Mg, and corners with 6 Tl.", "The magnetic order is undecided, since the lowest states are too close to rank with confidence.", "An order of the f orbitals shifts atoms by up to 0.02 Å, which is averaged out in the structure that is given.", "Occupations of the f shells' natural orbitals, out of 1 for each spin, with U = 1 eV on Pu: Pu, majority 1.00, 0.99 × 4, 0.07, 0.06 and minority 0.05, 0.04, 0.03, 0.02, 0.01 × 2, 0.00. These 5f orbitals are found without spin–orbit coupling, which would mix them, so the real states are combinations of them.", "The electrons with a U may settle in several states, and this is the lowest that a search found in this cell. The orbitals with a U have less symmetry than the starting structure, and the atoms were free to follow.", "The band gap is direct, at M. Both edges of the gap belong to the majority spin. The valence bands are as high at L, to within 0.01 eV."]}, "run_times": {"relaxation_and_ground_state": ["The learned potential PET-OMat, first guess at the structure, which DFT may not use (18 atoms): 11 s on 4 vCPUs (Intel Xeon).", "r²SCAN+U single point, 13 runs (18 atoms, spin-polarised): from 32 s (8 k-points, light settings) to 7.3 min (32 k-points) on 4 vCPUs (Intel Xeon), summing to 33 min.", "r²SCAN+U single point, 9 runs (spin-polarised): from 22 s (36 atoms, 6 k-points, light settings) to 3.4 min (18 atoms, 32 k-points) on 16 vCPUs (Intel Xeon), summing to 11 min.", "r²SCAN+U search for the lowest filling of the orbitals, 3 runs (18 atoms, spin-polarised, light settings): from 48 s (9 k-points) to 11 min (12 k-points) on 4 vCPUs (Intel Xeon), summing to 19 min.", "r²SCAN+U single point, with its SCF unconverged (18 atoms, 32 k-points, spin-polarised): 17 min on 4 vCPUs (Intel Xeon).", "r²SCAN+U relaxation, 5 runs (18 atoms, spin-polarised): from 1.9 min (16 k-points, 4 steps) to 10 min (16 k-points, 10 steps) on 16 vCPUs (Intel Xeon), summing to 28 min.", "r²SCAN+U single point with band energies, 3 runs (18 atoms, spin-polarised): from 46 s (12 k-points, bands at 18 k-points) to 3.1 min (75 k-points, bands at 58 k-points) on 16 vCPUs (Intel Xeon), summing to 6.4 min.", "r²SCAN+U+SOC single point with band energies, 2 runs (18 atoms, 12 k-points): 4.3 min (bands at 18 k-points) and 22 min (with a search for the band edges over many further k-points) on 16 vCPUs (Intel Xeon).", "Together these used 24 vCPU-hours."]}}